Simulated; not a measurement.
{"what": "The passage of one Ni atom through monolayer 1T-PtS₂ with no defect.", "series": ["Metals through monolayer 1T-PtS₂ with no defect (the metal changes)", "Ni through openings in monolayer 1T-PtS₂ (the opening changes)", "Ni through sheets with no defect (the sheet changes)"], "method": "Plane-wave PAW DFT in our DFT code, with a smooth cutoff about 570 eV, Gaussian smearing of 0.01 eV, a dipole correction and a search for lower electronic states at each minimum and top. Structures, and every value that names no other method, are from r²SCAN+rVV10 on Γ alone, at its own lattice constant. The values of HSE06+rVV10, rev-vdW-DF2, RPBE are single points at those structures, and not their own minima or saddles. HSE06's rVV10 has our DFT code's own fitted damping. RPBE has no dispersion. Each value under energies includes the change that r²SCAN+rVV10 gave on a Γ-centred 3×3 k-mesh. The periodic cell is neutral, with one guest, and the sheet free-standing, with no substrate, metal film or field. Energies are static, with no zero-point or thermal terms, and with collinear spin and no spin–orbit coupling.", "search": "The learned potential PET-MAD-S 1.6 proposed the structures: it dropped the atom on up to ten spots of each face (or of one, where they're alike) and put it at 16 random places in the sheet, all within 2.4 Å of the cell's middle, and relaxed 10 ways through, of which 2 had their minima relaxed in DFT. The minima and tops given here were then relaxed in r²SCAN+rVV10, with every atom free and the cell fixed, the tops by a climbing elastic band. The atom was also dropped on any of the usual sites that those lacked in r²SCAN+rVV10 itself. The path is the lowest over all those hops, which may be joined through copies by symmetry. Hops that looked far lower than the highest weren't climbed. No path was tried on which the atom stays behind in place of one of the sheet's, so a lower route may exist.", "lab_check": "The barriers are unchecked, as we found no measured one for a metal's passage through a known opening. Against related measurements, mostly on supported sheets or bulk crystals, r²SCAN+rVV10 missed two of our marks. Taking a top under the free atom's energy plus 0.3 eV as passable, it gave 4 of 5 reported outcomes (3 of them inferred with DFT's help), but not the only one that was blocked, Au at bilayer silica. For K on graphene it gave a binding 46% (0.46 eV) stronger, and a height just over 7% lower, than those on graphite, against marks of 25% and 7%. It met our marks on 6 bond lengths in graphene's holes (1.2% off on average; 4 are EXAFS fits of N-doped carbon powders) and on adatoms' sites and magnetism (5 of 6 right, but not Co's site).", "known_errors": "The search can miss a lower path or minimum. A second one, with other random starts and twice the effort, moved 5 of 58 random cases' barriers by over 0.1 eV: one down by 0.4 eV (53%), and four up by 8 to 14%. Another learned potential led DFT to a barrier over 0.1 eV lower in 2 of 27 (by 4 to 5%), and to such a deeper minimum in 1 of 28 (by 7% of its binding). Cells about twice as large moved 10 barriers by 0.05 eV on average (1.5% of their mean, but 45% of the smallest), and their binding energies by up to 7%, though the cases that depend most on the k-mesh weren't among them. In 4 cases VASP, on the same structures, differed by up to 0.02 eV in the barrier (at most 8%) and up to 0.13 eV in the binding energy (29% of that one).", "definitions": "A minimum counts if the guest has pulled none of the sheet's atoms from its place, or else only where no other was found. A landing is the lowest such one that an atom dropped from that side relaxed into, which can lie within the sheet, or at which the proposed paths stopped at over 1.8 Å from the middle on that side, if the way from there has the same top. A barrier is the path's top over that landing, so it leaves out the energy to get away again afterwards. The binding energy is the free atom's and the empty sheet's, less that of the deepest minimum that counts, which needn't lie on the path. A height is over the sheet's middle plane, as that lies about the atom. The solid metal is fcc Ni.", "doubts": ["Some of these results are doubtful; see the notes after them."], "empty_sheet": {"cell": "Pt16S32", "unstrained_lattice_constant_A": 3.524, "faces_are_alike": true, "widest_straight_channel_radius_to_the_nuclei_A": 1.16, "cell_moment_muB": {"r²SCAN+rVV10": 0.0, "HSE06+rVV10": 0.0, "rev-vdW-DF2": 0.0, "RPBE": 0.0}, "highest_filled_and_lowest_empty_level_from_the_upper_vacuum_eV": {"r²SCAN+rVV10": [-6.82, -4.58], "HSE06+rVV10": [-7.11, -4.36]}}, "free_atom_moment_muB": {"r²SCAN+rVV10": 2.0, "HSE06+rVV10": 2.0, "rev-vdW-DF2": 2.0, "RPBE": 2.0}, "energies": {"barrier_from_above_eV": {"r²SCAN+rVV10": 2.19, "HSE06+rVV10": 1.87, "rev-vdW-DF2": 2.39, "RPBE": 2.47}, "binding_energy_eV": {"HSE06+rVV10": 1.8, "rev-vdW-DF2": 3.17, "RPBE": 2.44}, "top_over_the_free_atom_eV": {"r²SCAN+rVV10": -0.73, "HSE06+rVV10": 0.07, "rev-vdW-DF2": -0.78, "RPBE": 0.02}, "top_over_the_solid_metal_eV": {"r²SCAN+rVV10": 4.12}}, "rates": {"about": "log₁₀ of the passages a second of an atom at the upper landing, by Arrhenius's law with an assumed, and not calculated, attempt frequency of 10¹³ per second. It leaves out getting away on the far side, and the atom's leaving by easier ways.", "at_100_C": {"r²SCAN+rVV10": -16.6, "HSE06+rVV10": -12.3, "rev-vdW-DF2": -19.3, "RPBE": -20.4, "spread_in_decades": 8.1}, "at_400_C": {"r²SCAN+rVV10": -3.4, "HSE06+rVV10": -1.0, "rev-vdW-DF2": -4.9, "RPBE": -5.5, "spread_in_decades": 4.5}}, "landing_from_above": {"height_A": 2.4, "nearest_neighbours_A": {"S": [2.17, 2.17, 2.17], "Pt": [2.53]}, "guest_hirshfeld_moment_muB": 0.0, "guest_bader_charge_e": 0.48, "largest_move_of_a_sheet_atom_A": 0.29, "cell_moment_muB": {"r²SCAN+rVV10": 0.0, "HSE06+rVV10": 0.0, "rev-vdW-DF2": 0.0, "RPBE": 0.0}, "highest_filled_and_lowest_empty_level_from_the_upper_vacuum_eV": {"r²SCAN+rVV10": [-5.52, -4.68], "HSE06+rVV10": [-5.87, -4.49]}}, "top_of_the_path": {"height_A": -0.08, "nearest_neighbours_A": {"S": [2.11, 2.14], "Pt": [2.28, 2.29]}, "guest_hirshfeld_moment_muB": 0.77, "guest_bader_charge_e": 0.64, "sheet_bonds_opened": ["Pt–S from 2.39 to 3.73 Å", "Pt–S from 2.39 to 3.64 Å"], "largest_move_of_a_sheet_atom_A": 0.73, "cell_moment_muB": {"r²SCAN+rVV10": 0.0, "HSE06+rVV10": 0.0, "rev-vdW-DF2": 0.0, "RPBE": 0.0}, "highest_filled_and_lowest_empty_level_from_the_upper_vacuum_eV": {"r²SCAN+rVV10": [-5.99, -5.55], "HSE06+rVV10": [-6.41, -5.43]}, "energy_of_bending_the_sheet_alone_eV": 4.72}, "path": {"about": "From above to below, in r²SCAN+rVV10, without the finer mesh. Energies count from the landing from above, and the images' include the smearing's entropy.", "steps": [{"minimum_eV": 0.0, "height_A": 2.4, "nearest_neighbours_A": {"S": [2.17, 2.17, 2.17], "Pt": [2.53]}}, {"hop": "not climbed, as it looked far lower than the highest"}, {"minimum_eV": 0.17, "height_A": 1.71, "nearest_neighbours_A": {"S": [2.13, 2.13, 2.13], "Pt": [2.71, 2.71, 2.71]}}, {"hop": "climbed", "top_eV": 1.89, "images_height_A": [1.71, 1.29, 0.72, -0.08, -0.66, -1.18, -1.85, -2.11, -2.4], "images_eV": [0.17, 0.44, 1.12, 1.89, 1.16, 0.61, 0.16, 0.03, 0.0], "images_cell_moment_muB": [0.0, 0.0, 0.0, 0.0, 0.0, 0.0, 0.0, 0.0, 0.0]}, {"minimum_eV": 0.0, "height_A": -2.4, "nearest_neighbours_A": {"S": [2.17, 2.17, 2.17], "Pt": [2.53]}}], "higher_paths_tops_eV": [2.14]}, "structures": {"about": "Cartesian positions in Å, from r²SCAN+rVV10, of the guest and of 24 of the sheet's atoms about its way.", "cell": [[14.094, 0.0, 0.0], [-7.047, 12.206, 0.0], [0.0, 0.0, 16.0]], "empty": ["Pt -0.88 1.53 0.00", "S 0.88 0.51 1.25", "S -0.88 -0.51 -1.25", "S -0.88 3.56 1.25", "S -2.64 2.54 -1.25", "Pt 0.88 -1.53 0.00", "S 2.64 -2.54 1.25", "S 0.88 -3.56 -1.25", "Pt 2.64 1.53 0.00", "S 4.40 0.51 1.25", "S 2.64 -0.51 -1.25", "Pt 0.88 4.58 0.00", "S 2.64 3.56 1.25", "S 0.88 2.54 -1.25", "Pt 4.40 -1.53 0.00", "S 4.40 2.54 -1.25", "S -4.40 -2.54 1.25", "Pt -4.40 1.53 0.00", "S -2.64 0.51 1.25", "S -4.40 -0.51 -1.25", "Pt -0.88 -4.58 0.00", "Pt -2.64 -1.53 0.00", "S -0.88 -2.54 1.25", "S -2.64 -3.56 -1.25"], "landing_from_above": ["Ni 0.88 -1.53 2.23", "Pt -0.89 1.51 0.01", "S 0.88 0.39 1.22", "S -0.97 -0.46 -1.35", "S -0.88 3.55 1.27", "S -2.64 2.55 -1.23", "Pt 0.88 -1.53 -0.29", "S 2.54 -2.49 1.22", "S 0.88 -3.66 -1.35", "Pt 2.65 1.51 0.01", "S 4.41 0.51 1.26", "S 2.73 -0.46 -1.35", "Pt 0.88 4.57 0.02", "S 2.64 3.55 1.27", "S 0.88 2.53 -1.22", "Pt 4.40 -1.51 0.01", "S 4.40 2.55 -1.23", "S -4.40 -2.54 1.27", "Pt -4.41 1.53 0.00", "S -2.64 0.51 1.26", "S -4.41 -0.51 -1.23", "Pt -0.87 -4.58 0.01", "Pt -2.64 -1.51 0.01", "S -0.78 -2.49 1.22", "S -2.63 -3.55 -1.22"], "top_of_the_path": ["Ni 0.03 0.00 -0.09", "Pt -1.00 1.95 0.49", "S 0.79 0.90 1.70", "S -0.75 -1.01 -1.77", "S -0.95 4.07 1.59", "S -2.59 2.62 -1.07", "Pt 1.05 -2.02 -0.45", "S 2.64 -2.58 1.15", "S 0.87 -4.08 -1.63", "Pt 2.54 1.55 0.15", "S 4.37 0.49 1.28", "S 2.67 -0.50 -1.29", "Pt 0.86 4.73 0.19", "S 2.63 3.61 1.37", "S 0.75 2.67 -0.98", "Pt 4.42 -1.51 -0.01", "S 4.30 2.47 -1.19", "S -4.28 -2.46 1.18", "Pt -4.39 1.53 0.03", "S -2.65 0.48 1.29", "S -4.34 -0.47 -1.27", "Pt -0.90 -4.74 -0.19", "Pt -2.52 -1.56 -0.15", "S -0.75 -2.70 0.98", "S -2.66 -3.63 -1.38"]}, "notes_on_the_results": {"doubts": ["The finer k-mesh moved r²SCAN+rVV10's barrier from 1.89 to 2.19 eV, so it probably depends on the cell's size too."]}, "run_times": ["relaxation with r²SCAN+rVV10 in our DFT code (3 atoms): 8 s on 8 vCPUs (AMD EPYC).", "starting structures, relaxed by the learned potential PET-MAD-S 1.6 (48 atoms): 29 s on 4 vCPUs (AMD EPYC).", "r²SCAN+rVV10 relaxations in our DFT code, with searches for lower electronic states, 7 runs (48 to 49 atoms): 41 to 502 s each on 16 vCPUs (AMD EPYC, Intel Xeon).", "a search for resting places and paths, by the learned potential PET-MAD-S 1.6 (49 atoms): 839 s on 8 vCPUs (AMD EPYC).", "r²SCAN+rVV10 climbing elastic band in our DFT code, with a search for lower electronic states at its top, 3 runs (49 atoms): 578 to 2,277 s each on 16 vCPUs (AMD EPYC).", "single points in our DFT code, with searches for lower electronic states, by r²SCAN+rVV10, rev-vdW-DF2, RPBE, 4 runs (1 to 49 atoms): 194 to 637 s each on 16 vCPUs (AMD EPYC).", "HSE06+rVV10 single point in our DFT code, started from r²SCAN+rVV10's, with searches for lower electronic states, 3 runs (1 to 49 atoms): 28 to 40 s each on one H200.", "single points in our DFT code, with searches for lower electronic states, by r²SCAN+rVV10 (48 atoms): 212 s on 16 vCPUs (AMD EPYC).", "HSE06+rVV10 single point in our DFT code, started from r²SCAN+rVV10's, with searches for lower electronic states (48 atoms): 26 s on one H100.", "r²SCAN+rVV10 relaxation of the solid metal in our DFT code (1 atoms): 24 s on 8 vCPUs (AMD EPYC)."]}